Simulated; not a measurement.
{"formula": "TiV5Mn4", "space_group": "P4/mmm", "property": "Bader charges", "method": {"name": "r²SCAN, with Bader's analysis of the density", "program": "our DFT code", "known_error": "In our tests on over 100 crystals, our DFT code's and VASP's mean charges of an element differed by 0.01 e in the median, and by about 0.3 e at most, in perchlorates, where our DFT code's match a calculation with all the electrons."}, "notes": ["Sites are numbered by element in the order of the structure's list, and are given only where an element's atoms differ by 0.05 e or more.", "A Bader charge is not an oxidation state: in a salt it's usually smaller, and in an alloy it also counts how the atoms share the space.", "Our own script averages the atoms' charges, and gives any maximum of the density on a bond between two like atoms of a non-metal or metalloid to those atoms.", "Electrons between the atoms, as in an electride, count as an atom's unless the density has a maximum there.", "The remaining notes are on the crystal's structure and ground state.", "r²SCAN can give a metal moments that are too large, or that the real one lacks, and can choose the wrong order.", "r²SCAN's large moments on V made several metals' volumes over 5% too large in our tests."], "values": {"mean_charges_e": {"Ti": 0.68, "V": 0.37, "Mn": -0.63}, "charges_of_unlike_sites_e": {"V1": 0.59, "V2": 0.04, "V3": 0.59}, "mean_basin_volumes_Å3": {"Ti": 12.7, "V": 12.8, "Mn": 15.2}}, "structure": {"cell": {"a": 3.004, "c": 15.199}, "sites": [["Ti", "1a", 0, 0, 0], ["V", "1d", 0.5, 0.5, 0.5], ["V", "2h", 0.5, 0.5, 0.1121], ["V", "2h", 0.5, 0.5, 0.3057], ["Mn", "2g", 0, 0, 0.2075], ["Mn", "2g", 0, 0, 0.4026]], "relaxed_in": "r²SCAN", "starting_structure": "a calculated one from the Alexandria database"}, "ground_state": {"method": "r²SCAN", "program": "our DFT code", "energy_above_hull_meV_per_atom": 25, "magnetic_order": "ferrimagnetic"}, "run_times": {"this_property": ["Our DFT code, r²SCAN single point with Bader charges (10 atoms, 676 k-points, spin-polarised): 33 s on 16 vCPUs (AMD EPYC)."]}}